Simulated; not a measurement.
{"formula": "Ti2In", "space_group": "Cmcm", "property": "magnetic ground state among collinear orders", "method": {"name": "r²SCAN", "program": "dft", "known_error": "On metals with no moment on V to Ni or in an f shell in our tests, it told rightly whether a magnet has a net moment or is an antiferromagnet in 4 of 7, gave moments to 7 of 18 that have no magnetic order, and made weak magnets' moments several times too large. Its competing phases and elements may have used any of our builds. Put on one zero, their energies agreed within 0.13 meV per atom in nine of ten, but about one magnetic run in fifty ended in another state."}, "notes": ["The moments are spins alone, and a site's is that within a sphere whose radius is about 0.4 of its atom's shortest bond.", "A label such as Ti1 counts that element's sites, in the structure's order."], "caution": "Some of these results are doubtful; see the notes after them.", "values": {"magnetic_order": "antiferromagnetic", "kind_of_order_is_decided_in_this_method": true, "net_moment_μB_per_formula_unit": 0.0, "site_moments_μB": {"Ti1": [0.97, -0.97], "Ti2": [0.75, -0.75]}, "list_of_orders": [{"order": "the ground state's order (spins opposed in half of the Ti1–Ti2 pairs at 2.85 Å, half of the Ti2–Ti2 pairs at 2.94 Å and all of the Ti1–Ti2 pairs at 3.82 Å)", "energy_meV_per_magnetic_atom": -48}, {"order": "spins opposed in half of the Ti1–Ti2 pairs at 2.85 Å, half of the Ti2–Ti2 pairs at 2.94 Å and none of the Ti1–Ti2 pairs at 3.82 Å", "energy_meV_per_magnetic_atom": -35}, {"order": "spins opposed in all of the Ti1–Ti2 pairs at 2.85 Å, none of the Ti2–Ti2 pairs at 2.94 Å and all of the Ti1–Ti2 pairs at 3.82 Å (0.6 μB on Ti)", "energy_meV_per_magnetic_atom": -3.3}, {"order": "parallel spins (0.1 μB on Ti)", "energy_meV_per_magnetic_atom": 0}]}, "structure": {"cell": {"a": 3.164, "b": 14.681, "c": 4.823}, "sites": [["Ti", "4c", 0, 0.0684, 0.25], ["Ti", "4c", 0, 0.7302, 0.25], ["In", "4c", 0, 0.3949, 0.25]], "relaxed_in": "r²SCAN", "starting_structure": "a calculated one from the Open Quantum Materials Database"}, "ground_state": {"method": "r²SCAN", "program": "dft", "energy_above_hull_meV_per_atom": 0}, "notes_on_the_results": {"notes": ["By their coarse meshes of k-points, the list's energies can be several meV off.", "Spins are opposed in half of the Ti1–Ti2 pairs at 2.85 Å and in half of the Ti2–Ti2 pairs at 2.94 Å. Only some starts reach its moments, and DFT often gives such a metal moments that the real one lacks, so this one's may not be real.", "This is the lowest state found from 19 collinear starts. The list's distances and energies, per Ti, are from rougher runs with fewer k-points, on one structure close to the final one. With the two compared states relaxed and with the full k-points, this state lies 35 meV per Ti below the state without moments. The list leaves out further states, from −3.2 up.", "In its magnetic order, a distortion strains the crystal by up to 0.5% and shifts atoms by up to 0.02 Å, which is averaged out in the structure that is given."]}}